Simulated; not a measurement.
{"property": "core-level binding energies and their shifts (XPS)", "surface": "hydroxylated rutile SnO₂(110), with 4.7 terminal OH and 4.7 bridging OH per nm²", "species": "What this step leaves on the surface.", "step": "Co-reactant's ligand exchange, on hydroxylated rutile SnO₂(110), with 4.7 terminal OH and 4.7 bridging OH per nm²: first GaEt₃ binds at O–H and loses Et as C₂H₆; and in this step H₂O replaces the grafted group's Et with OH, releasing C₂H₆", "equation": "O–GaEt₂* + H₂O → O–GaEt(OH)* + C₂H₆", "notation": "A star marks what is bound to the surface. The atoms before a grafted atom count the surface's hydrogens that its ligands have taken, and it may be bonded to more. Et is ethyl.", "molecules": ["GaEt₃, triethylgallium (TEGa)", "H₂O, water", "C₂H₆, ethane"], "structure_from": "r²SCAN+rVV10 in our DFT code relaxed it, after a search with a learned potential. In that functional the step's energy is -1.41 eV, where a negative one is downhill. That doesn't show that the step occurs, and the product may have lower forms.", "series": ["Core levels after a step on several surfaces: first GaEt₃ binds at X–H and loses Et as C₂H₆; and in this step H₂O replaces the grafted group's Et with OH, releasing C₂H₆, changing the surface", "Core levels after a step on hydroxylated rutile SnO₂(110), with 4.7 terminal OH and 4.7 bridging OH per nm²: first MEt₃ binds at O–H and loses Et as C₂H₆; and in this step H₂O replaces the grafted group's Et with OH, releasing C₂H₆, changing the central atom M", "Core levels after a step on hydroxylated rutile SnO₂(110), with 4.7 terminal OH and 4.7 bridging OH per nm²: first GaL₃ binds at O–H and loses L as HL; and in this step H₂O replaces the grafted group's L with OH, releasing HL, changing the ligand L"], "slab": "The slab was cut from the bulk crystal, with 4 trilayers, of which the lowest 2 are held. Water was split on it, at places that were sought with the learned potential PET-MAD and ranked in r²SCAN+rVV10. Its back has the same ending, which is held too. Here its cell has 109 O, 48 Sn, 29 H, Ga and 2 C in all, on 1.29 nm², which makes 0.78 of the added species per nm². Binding on this face changes with the number of layers. On the bare slab, split water is bound about 0.1 eV (6%) more weakly than with five or six.", "definition": "A binding energy is the energy that takes one electron out of that atom's core shell, with the other electrons relaxed and the nuclei held, as in the main line of an X-ray photoelectron spectrum (XPS). It counts from the clean face's vacuum level, with the substrate's own lines held where they are on the clean face, as spectra are aligned in practice. A measured spectrum counts from the sample's Fermi level, and so lies several eV lower, so it's the distances between the lines here, the substrate's included, that compare with one. A shift is this line less the other, so that a positive one is a higher binding energy. Its initial-state part is the change in the depth of the shell's Kohn–Sham level without a hole, and its final-state part is the rest, which is negative where the hole is better screened. Satellites, multiplets and vibrations are left out.", "method": "Plane-wave PAW DFT in VASP 6.6.1, in r²SCAN, HSE06 and PBEsol, all on that one structure, with a cutoff of 450 eV, real-space projectors, Gaussian smearing of 0.05 eV, the Γ point, and the Coulomb kernel cut off across the vacuum. The PAW files are O, Sn_d, H, Ga_d and C. Each energy is the difference of two self-consistent total energies, with and without the hole (ΔSCF). The hole is spherical and has no spin, and the rest of the core is frozen. The runs have no spin. The electron leaves the slab. Our own classical correction turns the thin slab, with a hole in every cell, into a thick solid with one hole. It treats the hole as a charge in a layered dielectric (after Komsa and Pasquarello, Phys. Rev. Lett. 110, 095505, 2013), whose permittivity is the slab's own answer to a field in r²SCAN. With a hole the bands' fillings are held, with few or no empty bands, so VASP's warnings of too few bands and of their order are expected. The energy is minimised until a step gains under 3 meV, or for at most 16 steps (twice, if those still gain over 30), in PBEsol from the ground state's orbitals, and then in each other functional from the last one's. That aims at the state which grows out of the ground state, though where the hole pulls an empty level down, electrons can drift into it. Charges are Bader's, from critic2, and count the hole's own. They're only a rough guide to a shift, since a hole makes its atom's basin swell, and the border between two atoms of one element moves easily. So a species' gain of Bader electrons overstates what the hole draws from the slab, most of all where its atom is bonded to the surface. A bond here is a distance within about 0.4 Å of the sum of two covalent radii.", "scale": "The calculation gives only differences, so each functional is made to match one measured line of each element, which no shift depends on: Ga 2p3/2 at 1116.4 eV from the Fermi level in gallium (as given by the X-Ray Data Booklet), with HSE06 made to match r²SCAN on GaMe3 gas instead; O 1s at 539.9 eV in H2O gas (as given by Ozaki et al., 2016); C 1s at 290.84 eV in CH4 gas (as given by Wang and Chong, 2025); Sn 3d5/2 at 484.9 eV from the Fermi level in white tin (as given by the X-Ray Data Booklet), with HSE06 made to match r²SCAN on SnMe4 gas instead. ", "known_errors": "Our lab check was on OH, water and small molecules on oxides, half of them on TiO₂. r²SCAN missed 14 measured shifts between two lines of one element in one sample by 0.30 eV on average, or 11% of their mean size (HSE06 by 0.31 eV and PBEsol by 0.29 eV), and by 1.1 at most, and had the right sign in 14 of the 14 of 0.2 eV or more. It missed 4 distances between lines of unlike elements by 0.34 eV on average, or 0.16% (HSE06 by 0.26 eV and PBEsol by 0.53 eV), and by 0.5 at most. That met our own marks. It had no case like this one, with such a species on this sort of substrate, so these values' errors may be larger. The scale of Ga and Sn is set in a metallic crystal, and carries over to other materials less well. On such scales r²SCAN's binding energies of gases were off from measurements by -0.1 to +0.1 eV for Sn, -1.2 to -0.3 eV for Ti, -1.1 to -0.3 eV for Cr, +0.3 to +0.4 eV for Fe and +0.2 to +0.9 eV for Co (at most 0.3%), and no other element was tested. A distance between such a line and another element's has that error too, and shifts between like compounds should be surer. On the molecules by which we chose the PAW files, r²SCAN's shifts differed on average from those of all-electron PySCF, whose whole core relaxes, by 0.04 eV for Ga (2%; 4 molecules; 0.29 eV in the final-state part alone), 0.03 eV for O (2%; 8 molecules; 0.05 eV in the final-state part alone), 0.05 eV for C (1%; 10 molecules; 0.03 eV in the final-state part alone) and 0.03 eV for Sn (1%; 5 molecules; 0.17 eV in the final-state part alone). In tests on a few insulators and semiconductors, a line moved by 0.03 eV on average and 0.16 at most with the holes twice as far apart, at the same coverage (21 holes, in PBEsol); by 0.03 eV on average and 0.10 at most with a thicker slab (9 holes, in PBEsol); by 0.01 eV on average and 0.08 at most with a finer k-mesh (15 holes, in PBEsol); by 0.03 eV on average and 0.13 at most with a cutoff of 600 eV and exact projectors (9 holes, in r²SCAN). Between our thin slabs of one compound, the distance of the substrate's own lines from each other varies by up to about 0.4 eV (0.7 in SrTiO₃). No shift of a surface species from a free molecule was checked against measurements, and such a one also has the error of the face's vacuum level. The lines are for this coverage, and include the field of the species in the other cells. In three PBEsol tests outside metals, a quarter of the coverage moved a line by 0.14 to 0.37 eV, or 14 to 27% of the species' change to the vacuum level. A line also depends on its structure: bonds 0.02 Å shorter moved one molecule's Hf 4f by 0.22 eV.", "substrate": {"about": "Its own lines are of a hole on one atom near the clean slab's middle, which is only 7 Å under its outermost atoms, moved by their initial-state shifts to the mean of that element's atoms there.", "binding_energy_eV": {"Sn 3d5/2": {"r²SCAN": 492.1, "HSE06": 492.29, "PBEsol": 491.76}, "O 1s": {"r²SCAN": 536.0, "HSE06": 536.03, "PBEsol": 535.94}}, "electronic_permittivity_in_the_slab's_middle_in_r²SCAN": 3.9, "change_of_the_vacuum_level_from_the_clean_face's_in_r²SCAN_eV": -0.15}, "lines": [{"line": "Ga 2p3/2", "atom": "Ga1", "which_is": "Ga in C2H6GaO, bonded to O and C, and to 2 O of the surface", "atoms_like_it_with_itself": 1, "bond_lengths_ang": {"O": [1.84], "C": [1.95], "surface O": [1.91, 1.95]}, "height_over_the_clean_face's_outermost_heavy_atom_ang": 0.8, "binding_energy_eV": {"r²SCAN": 1122.7, "HSE06": 1122.8, "PBEsol": 1122.49}, "shifts": [{"from": "free GaEt3's Ga bonded to 3 C", "eV": {"r²SCAN": -0.06, "HSE06": 0.03, "PBEsol": -0.17}, "initial-state_part_in_r²SCAN_eV": 0.52, "final-state_part_in_r²SCAN_eV": -0.58}], "in_r²SCAN": {"bader_charge_without_and_with_the_hole_e": [1.66, 2.01], "species'_gain_of_bader_electrons_with_the_hole": 0.3, "correction_for_the_hole's_images_already_included_eV": 3.24}}, {"line": "O 1s", "atom": "O2", "which_is": "O in C2H6GaO, bonded to H and Ga", "atoms_like_it_with_itself": 1, "bond_lengths_ang": {"H": [0.99], "Ga": [1.84]}, "hydrogen_bonds": ["accepted from O, 1.39 Å from the H", "donated to O, 1.71 Å from the H"], "height_over_the_clean_face's_outermost_heavy_atom_ang": 1.1, "binding_energy_eV": {"r²SCAN": 536.5, "HSE06": 536.49, "PBEsol": 536.49}, "shifts": [{"from": "the substrate's own line", "eV": {"r²SCAN": 0.5, "HSE06": 0.46, "PBEsol": 0.55}, "initial-state_part_in_r²SCAN_eV": -0.68, "final-state_part_in_r²SCAN_eV": 1.18}, {"from": "free H2O's O bonded to 2 H", "eV": {"r²SCAN": -3.4, "HSE06": -3.41, "PBEsol": -3.41}, "initial-state_part_in_r²SCAN_eV": -0.22, "final-state_part_in_r²SCAN_eV": -3.18}], "in_r²SCAN": {"bader_charge_without_and_with_the_hole_e": [-1.31, -0.79], "species'_gain_of_bader_electrons_with_the_hole": 0.26, "correction_for_the_hole's_images_already_included_eV": 3.2}}, {"line": "C 1s", "atom": "C3", "which_is": "C in C2H6GaO, bonded to 2 H, C and Ga", "atoms_like_it_with_itself": 1, "bond_lengths_ang": {"H": [1.09, 1.09], "C": [1.53], "Ga": [1.95]}, "height_over_the_clean_face's_outermost_heavy_atom_ang": 2.2, "binding_energy_eV": {"r²SCAN": 289.28, "HSE06": 289.32, "PBEsol": 289.35}, "shifts": [{"from": "free GaEt3's C bonded to 2 H, C and Ga", "eV": {"r²SCAN": -0.2, "HSE06": -0.19, "PBEsol": -0.26}, "initial-state_part_in_r²SCAN_eV": 0.69, "final-state_part_in_r²SCAN_eV": -0.89}], "in_r²SCAN": {"bader_charge_without_and_with_the_hole_e": [-0.34, -1.18], "species'_gain_of_bader_electrons_with_the_hole": 0.18, "correction_for_the_hole's_images_already_included_eV": 3.43}}, {"line": "C 1s", "atom": "C4", "which_is": "C in C2H6GaO, bonded to 3 H and C", "atoms_like_it_with_itself": 1, "bond_lengths_ang": {"H": [1.09, 1.09, 1.09], "C": [1.53]}, "height_over_the_clean_face's_outermost_heavy_atom_ang": 2.2, "binding_energy_eV": {"r²SCAN": 289.8, "HSE06": 289.82, "PBEsol": 289.75}, "shifts": [{"from": "free GaEt3's C bonded to 3 H and C", "eV": {"r²SCAN": -0.52, "HSE06": -0.51, "PBEsol": -0.6}, "initial-state_part_in_r²SCAN_eV": 0.39, "final-state_part_in_r²SCAN_eV": -0.91}], "in_r²SCAN": {"bader_charge_without_and_with_the_hole_e": [0.06, -1.06], "species'_gain_of_bader_electrons_with_the_hole": 0.12, "correction_for_the_hole's_images_already_included_eV": 3.46}}, {"line": "O 1s", "atom": "O5", "which_is": "surface O bonded to H and Sn, and to Ga of the species", "atoms_like_it_with_itself": 1, "bond_lengths_ang": {"H": [0.98], "Sn": [2.1], "species Ga": [1.95]}, "hydrogen_bonds": ["donated to O, 2.02 Å from the H"], "height_over_the_clean_face's_outermost_heavy_atom_ang": 0.1, "binding_energy_eV": {"r²SCAN": 537.45, "HSE06": 537.47, "PBEsol": 537.32}, "shifts": [{"from": "the substrate's own line", "eV": {"r²SCAN": 1.45, "HSE06": 1.44, "PBEsol": 1.38}, "initial-state_part_in_r²SCAN_eV": 0.49, "final-state_part_in_r²SCAN_eV": 0.96}], "in_r²SCAN": {"bader_charge_without_and_with_the_hole_e": [-1.29, -0.83], "correction_for_the_hole's_images_already_included_eV": 3.11}}, {"line": "O 1s", "atom": "O6", "which_is": "surface O bonded to 2 Sn, and to Ga of the species", "atoms_like_it_with_itself": 1, "bond_lengths_ang": {"Sn": [2.06, 2.06], "species Ga": [1.91]}, "height_over_the_clean_face's_outermost_heavy_atom_ang": -0.7, "binding_energy_eV": {"r²SCAN": 536.13, "HSE06": 536.14, "PBEsol": 536.12}, "shifts": [{"from": "the substrate's own line", "eV": {"r²SCAN": 0.13, "HSE06": 0.11, "PBEsol": 0.18}, "initial-state_part_in_r²SCAN_eV": -0.05, "final-state_part_in_r²SCAN_eV": 0.18}], "in_r²SCAN": {"bader_charge_without_and_with_the_hole_e": [-1.29, -0.79], "correction_for_the_hole's_images_already_included_eV": 3.02}}], "agreement_of_the_functionals": {"shifts_whose_sign_they_agree_on": 6, "shifts_whose_sign_they_disagree_on": 0, "other_shifts_within_0.1_eV_of_zero_in_one_or_more": 1, "their_mean_span": "0.09 eV, or 10% of the shifts' mean size"}, "clean_face's_top_atoms'_binding_energies_in_r²SCAN_eV": ["O bonded to H and Sn, 0.0 Å deep: 536.67", "O bonded to H and 2 Sn, 0.7 Å deep: 537.29", "O bonded to 3 Sn, 1.8 Å deep: 536.32", "O bonded to 3 Sn, 2.2 Å deep: 536.01", "O bonded to 3 Sn, 3.3 Å deep: 536.24"], "structure": {"about": "In Å, with z along the outward normal. The atoms with lines are numbered, and the rest of the species and the slab's nearest atoms follow.", "cell_ang": [[11.709, 0.0, 0.0], [4.018, 10.997, 0.0], [0.0, 0.0, 28.0]], "atoms": ["Ga1 0.00 0.00 0.00", "O2 1.51 1.03 0.22", "C3 -1.34 -0.25 1.39", "C4 -2.40 0.86 1.37", "O5 0.70 -1.66 -0.74", "O6 -0.79 0.80 -1.55", "H -2.95 0.88 0.42", "H -3.12 0.73 2.17", "H -1.94 1.85 1.49", "H -0.83 -0.28 2.35", "H -1.81 -1.23 1.25", "H 2.34 0.53 0.03", "H 0.05 -2.36 -0.53", "H 1.73 2.06 -0.68", "O 3.79 0.06 -0.75", "Sn -2.15 -0.01 -2.86", "Sn 0.43 1.82 -2.86", "Sn 1.05 -1.85 -2.81", "H 4.12 -0.78 -0.42", "O 1.72 2.72 -1.54", "O -0.90 0.96 -4.17", "H -2.86 -1.81 -1.09", "H 8.13 3.44 -0.41", "O -3.39 -1.07 -1.51", "O -0.99 -1.70 -3.01", "O 1.63 0.12 -2.86", "O -1.75 -3.21 -0.84", "O 0.51 -3.86 -2.67", "O -3.35 1.65 -2.67", "O -0.75 3.50 -2.71", "O 3.11 -2.05 -2.66", "Sn 3.69 -0.04 -2.77", "H -2.23 -3.90 -0.37", "O 6.05 2.27 -0.84", "H 5.49 1.59 -0.43", "O 8.65 4.12 -0.85"]}, "run_times": ["the ground state of a slab in VASP, in PBEsol and then r²SCAN and then HSE06, with its answer to a field (189 atoms): 5,118 s on 16 vCPUs (AMD EPYC).", "a core hole of a slab in VASP, in PBEsol and then r²SCAN and then HSE06, 6 runs (189 atoms): 3,207 to 5,727 s each on 16 vCPUs (AMD EPYC, Intel Xeon)."]}